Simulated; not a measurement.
{"series": "H₂ molecules in amorphous In–Ga–Zn oxides in which Zn is 1/3 of the cations", "what_changes": "how much of the rest is Ga, in place of In, and the rate of cooling where the members' names differ in it", "about": "These values are gathered from the members' own records, and the series may have further members that aren't given here. A pair of members is compared in the methods that have both. The methods disagree on it if two put it in opposite orders, each by more than any stated margin, and it's otherwise too close to tell if one is within that margin. Signs are counted likewise. A percentage is null where the mean size is within the margin. Agreement between methods doesn't show that they're right.", "quantities": [{"quantity": "the mean over sites of the formation energy at charge 0, where H₂ stays whole, in eV", "methods_and_checks": ["Plane-wave PAW DFT, in periodic amorphous cells of about 72 metal atoms that a learned potential quenched and r²SCAN relaxed. r²SCAN found the structures, and the hybrids are single points there. DD-PBE0 has 1/ε∞ of exact exchange, and HISS is a double range-separated hybrid. \"HSE06, relaxed\" is no single point, but has each structure converged again in HSE06. At each charge DFT relaxed starting structures about the site, and for a full shell that stayed there a learned potential proposed more. The lowest form at the site was taken, which needn't be the lowest in the cell. Where hops were searched, it then settled, step by step, into any lower minimum that it reaches with its electrons kept, either over less than 0.2 eV or, if that minimum is no hop away, by a way no higher than its lowest hop. Values are for the settled form unless they say otherwise. Only intact H₂ was searched, and a split pair may lie lower. Its turning is treated as a harmonic vibration, which is crude in a wide void. A formation energy has the Fermi level at the conduction edge, counts O from ½O₂ and H from ½H₂ at rest, and has Kumagai and Oba's correction for a charge's images. A level (q/q′) is the Fermi level at which those charges tie. Levels are counted from the same method's conduction edge in the perfect cell, with its atoms at rest, so a negative one is in the gap and a positive one in the band. A site that has no such form, as one that traps nothing, has no value. Two sites of a cell that give the same values, as where they lead to one form, count once. The methods share their sites, so they can agree on a difference that is only the sites' scatter, and the margin is only about one standard error of a difference. From each method's conduction edge, 29 levels lay on average 0.57 eV higher in r²SCAN than in the RPA with G₀W₀'s edge, and 0.40 higher in HSE06 (19 and 14% of G₀W₀'s gap). DD-PBE0's and HISS's differed from the RPA's by 2 and 5% of it (root mean squares), though their gaps are 17% wider. In a larger sample r²SCAN's offset from the RPA was about 60% greater in Ga₂O₃ than in In-rich films, and HSE06's 35% (from seven and eight levels), so both probably understate a fall in levels with Ga. Shallow forms may ionise in a larger cell, and are commonest in films with little Ga. We found no measured energy of H₂ in such a film, so that is unchecked. In crystalline ZnO, r²SCAN's harmonic H–H stretch was 1.4% under the one that measured lines imply."], "members": [{"member": "In:Ga:Zn = 2:0:1, cooled at 30 K/ps", "note": "Over 4 of 8 sites, with a standard error of about 0.03.", "r²SCAN": 0.25, "HSE06": 0.36, "DD-PBE0": 0.35, "HISS": 0.27, "HSE06, relaxed": 0.36}, {"member": "In:Ga:Zn = 5:1:3, cooled at 10 K/ps", "note": "Over 5 of 6 sites, with a standard error of about 0.07.", "r²SCAN": 0.21, "HSE06": 0.32, "DD-PBE0": 0.31, "HISS": 0.26, "HSE06, relaxed": 0.33}, {"member": "In:Ga:Zn = 3:1:2, cooled at 10 K/ps", "note": "Over 6 of 7 sites, with a standard error of about 0.07.", "r²SCAN": 0.13, "HSE06": 0.23, "DD-PBE0": 0.22, "HISS": 0.17, "HSE06, relaxed": 0.24}, {"member": "In:Ga:Zn = 4:2:3, cooled at 10 K/ps", "note": "Over 6 of 6 sites, with a standard error of about 0.03.", "r²SCAN": 0.17, "HSE06": 0.28, "DD-PBE0": 0.27, "HISS": 0.23, "HSE06, relaxed": 0.29}, {"member": "In:Ga:Zn = 1:1:1, cooled at 10 K/ps", "note": "Over 8 of 8 sites, with a standard error of about 0.03.", "r²SCAN": 0.09, "HSE06": 0.2, "DD-PBE0": 0.18, "HISS": 0.14, "HSE06, relaxed": 0.2}, {"member": "In:Ga:Zn = 1:3:2, cooled at 10 K/ps", "note": "Over 8 of 8 sites, with a standard error of about 0.03.", "r²SCAN": 0.11, "HSE06": 0.23, "DD-PBE0": 0.22, "HISS": 0.18, "HSE06, relaxed": 0.23}, {"member": "In:Ga:Zn = 0:2:1, cooled at 10 K/ps", "note": "Over 8 of 8 sites, with a standard error of about 0.03.", "r²SCAN": 0.04, "HSE06": 0.14, "DD-PBE0": 0.12, "HISS": 0.08, "HSE06, relaxed": 0.14}], "agreement": {"margin": 0.1, "all methods": {"on_each_member's_sign": {"agree": 5, "disagree": 0, "too_close_to_tell": 2}, "on_each_pair's_order": {"agree": 5, "disagree": 0, "too_close_to_tell": 16}}, "HSE06 against r²SCAN": {"on_each_member's_sign": {"agree": 5, "disagree": 0, "too_close_to_tell": 2}, "on_each_pair's_order": {"agree": 7, "disagree": 0, "too_close_to_tell": 14}, "mean_difference": 0.109, "mean_absolute_difference_as_percent_of_the_mean_size": 76.0, "mean_absolute_difference_in_changes_between_members_as_percent_of_their_mean_size": null}, "DD-PBE0 against r²SCAN": {"on_each_member's_sign": {"agree": 5, "disagree": 0, "too_close_to_tell": 2}, "on_each_pair's_order": {"agree": 7, "disagree": 0, "too_close_to_tell": 14}, "mean_difference": 0.0957, "mean_absolute_difference_as_percent_of_the_mean_size": 67.0, "mean_absolute_difference_in_changes_between_members_as_percent_of_their_mean_size": null}, "HISS against r²SCAN": {"on_each_member's_sign": {"agree": 5, "disagree": 0, "too_close_to_tell": 2}, "on_each_pair's_order": {"agree": 5, "disagree": 0, "too_close_to_tell": 16}, "mean_difference": 0.0471, "mean_absolute_difference_as_percent_of_the_mean_size": 33.0, "mean_absolute_difference_in_changes_between_members_as_percent_of_their_mean_size": null}, "HSE06, relaxed against r²SCAN": {"on_each_member's_sign": {"agree": 5, "disagree": 0, "too_close_to_tell": 2}, "on_each_pair's_order": {"agree": 7, "disagree": 0, "too_close_to_tell": 14}, "mean_difference": 0.113, "mean_absolute_difference_as_percent_of_the_mean_size": 79.0, "mean_absolute_difference_in_changes_between_members_as_percent_of_their_mean_size": null}}}, {"quantity": "the mean over sites of the barrier of the lowest hop found at charge 0 (from H₂ to one H on metal and a hydroxyl), in eV", "methods_and_checks": ["Plane-wave PAW DFT, in periodic amorphous cells of about 72 metal atoms that a learned potential quenched and r²SCAN relaxed. r²SCAN found the structures, and the hybrids are single points there. DD-PBE0 has 1/ε∞ of exact exchange, and HISS is a double range-separated hybrid. \"HSE06, relaxed\" is no single point, but has each structure converged again in HSE06. At each charge DFT relaxed starting structures about the site, and for a full shell that stayed there a learned potential proposed more. The lowest form at the site was taken, which needn't be the lowest in the cell. Where hops were searched, it then settled, step by step, into any lower minimum that it reaches with its electrons kept, either over less than 0.2 eV or, if that minimum is no hop away, by a way no higher than its lowest hop. Values are for the settled form unless they say otherwise. Only intact H₂ was searched, and a split pair may lie lower. Its turning is treated as a harmonic vibration, which is crude in a wide void. A hop moves an O or H by over 1.5 Å to another site, or changes what an H is bonded to. It keeps any trapped electrons at every minimum and saddle on its way, and in r²SCAN has a barrier back of at least 0.15 eV. Its barrier is r²SCAN's highest saddle over the start, with no zero-point energy or correction for images. Where it has several, those within 0.1 eV of that one were tested too, and some lower ones, as where its prefactor is large. Its rate adds the waiting time over any of them that lengthens the wait by a quarter or more in some method. An untested one may still be the slowest. A rate is along that one way, and counts no time in any minimum but the start. A hop's end may fall further. A single hop may be undone, so these aren't the activation energies of diffusion. A hop is a site's lowest of its sort in r²SCAN, even where the defect would sooner ionise. A site has no value where none of that sort was converged, and may have none where its search suggests a lower one, so those that have one needn't be typical. Nor has it one in a method in which the hop is shallow, with a filled level at its start or a counted saddle over the conduction edge or within 0.3 eV of it. Two sites of a cell that give the same values, as where they lead to one form, count once. The methods share their sites, so they can agree on a difference that is only the sites' scatter, and the margin is only about one standard error of a difference. Against the RPA at the same structures, 36 barriers of defects with H were on average 12% lower in r²SCAN, and 7 to 8% in HSE06 and DD-PBE0, while HISS's scattered by 12%. For 24 of bare vacancies, the root mean square difference was 5% in HSE06 and DD-PBE0, 10% in r²SCAN and 14% in HISS. Converged again in cells eight times as large, in r²SCAN at the lower cutoff, 61 barriers moved by 0.10 eV (root mean square; 12% of their mean), and most where the defect rearranges the film widely. Nine more had saddles whose filled level lay over r²SCAN's conduction edge or within 0.3 eV of it, and at least four of those ionised. Even with their electrons kept at the defect, the nine fell by 25% on average (17% in HSE06 at those structures), and two by over 75%. We found no measured barrier or rate that is known to be this defect's, so these values are unchecked. Models of films' anneals and transistors' drift that were built on like calculations have missed their tests against measurements."], "members": [{"member": "In:Ga:Zn = 2:0:1, cooled at 30 K/ps", "note": "Over 4 of 8 sites, with a standard error of about 0.06.", "r²SCAN": 0.54, "HSE06": 0.52, "DD-PBE0": 0.53, "HISS": 0.61, "HSE06, relaxed": 0.53}, {"member": "In:Ga:Zn = 5:1:3, cooled at 10 K/ps", "note": "Over 5 of 6 sites, with a standard error of about 0.08.", "r²SCAN": 0.42, "HSE06": 0.43, "DD-PBE0": 0.44, "HISS": 0.55, "HSE06, relaxed": 0.43}, {"member": "In:Ga:Zn = 3:1:2, cooled at 10 K/ps", "note": "Over 6 of 7 sites, with a standard error of about 0.10.", "r²SCAN": 0.55, "HSE06": 0.57, "DD-PBE0": 0.57, "HISS": 0.66, "HSE06, relaxed": 0.57}, {"member": "In:Ga:Zn = 4:2:3, cooled at 10 K/ps", "note": "Over 6 of 6 sites, with a standard error of about 0.04.", "r²SCAN": 0.46, "HSE06": 0.46, "DD-PBE0": 0.47, "HISS": 0.55, "HSE06, relaxed": 0.45}, {"member": "In:Ga:Zn = 1:1:1, cooled at 10 K/ps", "note": "Over 8 of 8 sites, with a standard error of about 0.05.", "r²SCAN": 0.51, "HSE06": 0.5, "DD-PBE0": 0.52, "HISS": 0.58, "HSE06, relaxed": 0.5}, {"member": "In:Ga:Zn = 1:3:2, cooled at 10 K/ps", "note": "Over 8 of 8 sites, with a standard error of about 0.06.", "r²SCAN": 0.77, "HSE06": 0.81, "DD-PBE0": 0.84, "HISS": 0.95, "HSE06, relaxed": 0.81}, {"member": "In:Ga:Zn = 0:2:1, cooled at 10 K/ps", "note": "Over 7 of 8 sites, with a standard error of about 0.09.", "r²SCAN": 0.73, "HSE06": 0.76, "DD-PBE0": 0.81, "HISS": 0.91, "HSE06, relaxed": 0.76}], "agreement": {"margin": 0.14, "all methods": {"on_each_member's_sign": {"agree": 7, "disagree": 0}, "on_each_pair's_order": {"agree": 10, "disagree": 0, "too_close_to_tell": 11}}, "HSE06 against r²SCAN": {"on_each_member's_sign": {"agree": 7, "disagree": 0}, "on_each_pair's_order": {"agree": 10, "disagree": 0, "too_close_to_tell": 11}, "mean_difference": 0.01, "mean_absolute_difference_as_percent_of_the_mean_size": 3.3, "mean_absolute_difference_in_changes_between_members_as_percent_of_their_mean_size": 17.2}, "DD-PBE0 against r²SCAN": {"on_each_member's_sign": {"agree": 7, "disagree": 0}, "on_each_pair's_order": {"agree": 10, "disagree": 0, "too_close_to_tell": 11}, "mean_difference": 0.0286, "mean_absolute_difference_as_percent_of_the_mean_size": 5.5, "mean_absolute_difference_in_changes_between_members_as_percent_of_their_mean_size": 24.5}, "HISS against r²SCAN": {"on_each_member's_sign": {"agree": 7, "disagree": 0}, "on_each_pair's_order": {"agree": 10, "disagree": 0, "too_close_to_tell": 11}, "mean_difference": 0.119, "mean_absolute_difference_as_percent_of_the_mean_size": 20.9, "mean_absolute_difference_in_changes_between_members_as_percent_of_their_mean_size": 36.2}, "HSE06, relaxed against r²SCAN": {"on_each_member's_sign": {"agree": 7, "disagree": 0}, "on_each_pair's_order": {"agree": 10, "disagree": 0, "too_close_to_tell": 11}, "mean_difference": 0.01, "mean_absolute_difference_as_percent_of_the_mean_size": 3.3, "mean_absolute_difference_in_changes_between_members_as_percent_of_their_mean_size": 16.0}}}, {"quantity": "the mean over sites of log10 of the rate per second of the lowest hop found at charge 0 (from H₂ to one H on metal and a hydroxyl), at 400 °C", "methods_and_checks": ["Plane-wave PAW DFT, in periodic amorphous cells of about 72 metal atoms that a learned potential quenched and r²SCAN relaxed. r²SCAN found the structures, and the hybrids are single points there. DD-PBE0 has 1/ε∞ of exact exchange, and HISS is a double range-separated hybrid. \"HSE06, relaxed\" is no single point, but has each structure converged again in HSE06. At each charge DFT relaxed starting structures about the site, and for a full shell that stayed there a learned potential proposed more. The lowest form at the site was taken, which needn't be the lowest in the cell. Where hops were searched, it then settled, step by step, into any lower minimum that it reaches with its electrons kept, either over less than 0.2 eV or, if that minimum is no hop away, by a way no higher than its lowest hop. Values are for the settled form unless they say otherwise. Only intact H₂ was searched, and a split pair may lie lower. Its turning is treated as a harmonic vibration, which is crude in a wide void. A hop moves an O or H by over 1.5 Å to another site, or changes what an H is bonded to. It keeps any trapped electrons at every minimum and saddle on its way, and in r²SCAN has a barrier back of at least 0.15 eV. Its barrier is r²SCAN's highest saddle over the start, with no zero-point energy or correction for images. Where it has several, those within 0.1 eV of that one were tested too, and some lower ones, as where its prefactor is large. Its rate adds the waiting time over any of them that lengthens the wait by a quarter or more in some method. An untested one may still be the slowest. A rate is along that one way, and counts no time in any minimum but the start. A hop's end may fall further. A single hop may be undone, so these aren't the activation energies of diffusion. A hop is a site's lowest of its sort in r²SCAN, even where the defect would sooner ionise. A site has no value where none of that sort was converged, and may have none where its search suggests a lower one, so those that have one needn't be typical. Nor has it one in a method in which the hop is shallow, with a filled level at its start or a counted saddle over the conduction edge or within 0.3 eV of it. Rates are from harmonic transition-state theory with quantum modes and no thermal expansion, times Skodje and Truhlar's tunnelling factor for a parabolic barrier. A prefactor is one saddle's rate divided by exp(−barrier/kT), so it includes the zero-point energy, which the barrier leaves out. Every method's rate has r²SCAN's prefactor, in which any other mode within 15 cm⁻¹ of zero counts as 15. Two sites of a cell that give the same values, as where they lead to one form, count once. The methods share their sites, so they can agree on a difference that is only the sites' scatter, and the margin is only about one standard error of a difference. Against the RPA at the same structures, 36 barriers of defects with H were on average 12% lower in r²SCAN, and 7 to 8% in HSE06 and DD-PBE0, while HISS's scattered by 12%. For 24 of bare vacancies, the root mean square difference was 5% in HSE06 and DD-PBE0, 10% in r²SCAN and 14% in HISS. Converged again in cells eight times as large, in r²SCAN at the lower cutoff, 61 barriers moved by 0.10 eV (root mean square; 12% of their mean), and most where the defect rearranges the film widely. Nine more had saddles whose filled level lay over r²SCAN's conduction edge or within 0.3 eV of it, and at least four of those ionised. Even with their electrons kept at the defect, the nine fell by 25% on average (17% in HSE06 at those structures), and two by over 75%. We found no measured barrier or rate that is known to be this defect's, so these values are unchecked. Models of films' anneals and transistors' drift that were built on like calculations have missed their tests against measurements."], "members": [{"member": "In:Ga:Zn = 2:0:1, cooled at 30 K/ps", "note": "Over 4 of 8 sites, with a standard error of about 0.50.", "r²SCAN": 8.3, "HSE06": 8.5, "DD-PBE0": 8.4, "HISS": 7.8, "HSE06, relaxed": 8.4}, {"member": "In:Ga:Zn = 5:1:3, cooled at 10 K/ps", "note": "Over 5 of 6 sites, with a standard error of about 0.53.", "r²SCAN": 9.6, "HSE06": 9.5, "DD-PBE0": 9.4, "HISS": 8.6, "HSE06, relaxed": 9.5}, {"member": "In:Ga:Zn = 3:1:2, cooled at 10 K/ps", "note": "Over 6 of 7 sites, with a standard error of about 0.68.", "r²SCAN": 8.1, "HSE06": 8.0, "DD-PBE0": 7.9, "HISS": 7.3, "HSE06, relaxed": 8.0}, {"member": "In:Ga:Zn = 4:2:3, cooled at 10 K/ps", "note": "Over 6 of 6 sites, with a standard error of about 0.34.", "r²SCAN": 9.3, "HSE06": 9.4, "DD-PBE0": 9.3, "HISS": 8.6, "HSE06, relaxed": 9.4}, {"member": "In:Ga:Zn = 1:1:1, cooled at 10 K/ps", "note": "Over 8 of 8 sites, with a standard error of about 0.47.", "r²SCAN": 8.7, "HSE06": 8.7, "DD-PBE0": 8.7, "HISS": 8.2, "HSE06, relaxed": 8.7}, {"member": "In:Ga:Zn = 1:3:2, cooled at 10 K/ps", "note": "Over 7 of 8 sites, with a standard error of about 0.44.", "r²SCAN": 7.0, "HSE06": 6.6, "DD-PBE0": 6.4, "HISS": 5.6, "HSE06, relaxed": 6.6}, {"member": "In:Ga:Zn = 0:2:1, cooled at 10 K/ps", "note": "Over 7 of 8 sites, with a standard error of about 0.71.", "r²SCAN": 6.7, "HSE06": 6.5, "DD-PBE0": 6.1, "HISS": 5.3, "HSE06, relaxed": 6.4}], "agreement": {"margin": 1.0, "all methods": {"on_each_member's_sign": {"agree": 7, "disagree": 0}, "on_each_pair's_order": {"agree": 12, "disagree": 0, "too_close_to_tell": 9}}, "HSE06 against r²SCAN": {"on_each_member's_sign": {"agree": 7, "disagree": 0}, "on_each_pair's_order": {"agree": 12, "disagree": 0, "too_close_to_tell": 9}, "mean_difference": -0.0714, "mean_absolute_difference_as_percent_of_the_mean_size": 1.9, "mean_absolute_difference_in_changes_between_members_as_percent_of_their_mean_size": 18.0}, "DD-PBE0 against r²SCAN": {"on_each_member's_sign": {"agree": 7, "disagree": 0}, "on_each_pair's_order": {"agree": 12, "disagree": 0, "too_close_to_tell": 9}, "mean_difference": -0.214, "mean_absolute_difference_as_percent_of_the_mean_size": 2.9, "mean_absolute_difference_in_changes_between_members_as_percent_of_their_mean_size": 25.2}, "HISS against r²SCAN": {"on_each_member's_sign": {"agree": 7, "disagree": 0}, "on_each_pair's_order": {"agree": 12, "disagree": 0, "too_close_to_tell": 9}, "mean_difference": -0.9, "mean_absolute_difference_as_percent_of_the_mean_size": 10.9, "mean_absolute_difference_in_changes_between_members_as_percent_of_their_mean_size": 34.5}, "HSE06, relaxed against r²SCAN": {"on_each_member's_sign": {"agree": 7, "disagree": 0}, "on_each_pair's_order": {"agree": 13, "disagree": 0, "too_close_to_tell": 8}, "mean_difference": -0.1, "mean_absolute_difference_as_percent_of_the_mean_size": 1.9, "mean_absolute_difference_in_changes_between_members_as_percent_of_their_mean_size": 17.3}}}, {"quantity": "the mean over sites of the barrier of the lowest hop found at charge 0 (H₂ moves to another place), in eV", "methods_and_checks": ["Plane-wave PAW DFT, in periodic amorphous cells of about 72 metal atoms that a learned potential quenched and r²SCAN relaxed. r²SCAN found the structures, and the hybrids are single points there. DD-PBE0 has 1/ε∞ of exact exchange, and HISS is a double range-separated hybrid. \"HSE06, relaxed\" is no single point, but has each structure converged again in HSE06. At each charge DFT relaxed starting structures about the site, and for a full shell that stayed there a learned potential proposed more. The lowest form at the site was taken, which needn't be the lowest in the cell. Where hops were searched, it then settled, step by step, into any lower minimum that it reaches with its electrons kept, either over less than 0.2 eV or, if that minimum is no hop away, by a way no higher than its lowest hop. Values are for the settled form unless they say otherwise. Only intact H₂ was searched, and a split pair may lie lower. Its turning is treated as a harmonic vibration, which is crude in a wide void. A hop moves an O or H by over 1.5 Å to another site, or changes what an H is bonded to. It keeps any trapped electrons at every minimum and saddle on its way, and in r²SCAN has a barrier back of at least 0.15 eV. Its barrier is r²SCAN's highest saddle over the start, with no zero-point energy or correction for images. Where it has several, those within 0.1 eV of that one were tested too, and some lower ones, as where its prefactor is large. Its rate adds the waiting time over any of them that lengthens the wait by a quarter or more in some method. An untested one may still be the slowest. A rate is along that one way, and counts no time in any minimum but the start. A hop's end may fall further. A single hop may be undone, so these aren't the activation energies of diffusion. A hop is a site's lowest of its sort in r²SCAN, even where the defect would sooner ionise. A site has no value where none of that sort was converged, and may have none where its search suggests a lower one, so those that have one needn't be typical. Nor has it one in a method in which the hop is shallow, with a filled level at its start or a counted saddle over the conduction edge or within 0.3 eV of it. Two sites of a cell that give the same values, as where they lead to one form, count once. The methods share their sites, so they can agree on a difference that is only the sites' scatter, and the margin is only about one standard error of a difference. Against the RPA at the same structures, 36 barriers of defects with H were on average 12% lower in r²SCAN, and 7 to 8% in HSE06 and DD-PBE0, while HISS's scattered by 12%. For 24 of bare vacancies, the root mean square difference was 5% in HSE06 and DD-PBE0, 10% in r²SCAN and 14% in HISS. Converged again in cells eight times as large, in r²SCAN at the lower cutoff, 61 barriers moved by 0.10 eV (root mean square; 12% of their mean), and most where the defect rearranges the film widely. Nine more had saddles whose filled level lay over r²SCAN's conduction edge or within 0.3 eV of it, and at least four of those ionised. Even with their electrons kept at the defect, the nine fell by 25% on average (17% in HSE06 at those structures), and two by over 75%. We found no measured barrier or rate that is known to be this defect's, so these values are unchecked. Models of films' anneals and transistors' drift that were built on like calculations have missed their tests against measurements."], "members": [{"member": "In:Ga:Zn = 5:1:3, cooled at 10 K/ps", "note": "Over 4 of 6 sites, with a standard error of about 0.32.", "r²SCAN": 1.09, "HSE06": 1.07, "DD-PBE0": 1.07, "HISS": 1.09, "HSE06, relaxed": 1.06}, {"member": "In:Ga:Zn = 3:1:2, cooled at 10 K/ps", "note": "Over 6 of 7 sites, with a standard error of about 0.19.", "r²SCAN": 0.97, "HSE06": 0.95, "DD-PBE0": 0.95, "HISS": 0.94, "HSE06, relaxed": 0.94}, {"member": "In:Ga:Zn = 4:2:3, cooled at 10 K/ps", "note": "Over 5 of 6 sites, with a standard error of about 0.30.", "r²SCAN": 1.33, "HSE06": 1.32, "DD-PBE0": 1.32, "HISS": 1.35, "HSE06, relaxed": 1.32}, {"member": "In:Ga:Zn = 1:1:1, cooled at 10 K/ps", "note": "Over 8 of 8 sites, with a standard error of about 0.16.", "r²SCAN": 0.91, "HSE06": 0.91, "DD-PBE0": 0.91, "HISS": 0.94, "HSE06, relaxed": 0.91}, {"member": "In:Ga:Zn = 1:3:2, cooled at 10 K/ps", "note": "Over 8 of 8 sites, with a standard error of about 0.10.", "r²SCAN": 0.95, "HSE06": 0.94, "DD-PBE0": 0.94, "HISS": 0.93, "HSE06, relaxed": 0.95}, {"member": "In:Ga:Zn = 0:2:1, cooled at 10 K/ps", "note": "Over 8 of 8 sites, with a standard error of about 0.14.", "r²SCAN": 0.73, "HSE06": 0.73, "DD-PBE0": 0.72, "HISS": 0.71, "HSE06, relaxed": 0.74}], "agreement": {"margin": 0.46, "all methods": {"on_each_member's_sign": {"agree": 6, "disagree": 0}, "on_each_pair's_order": {"agree": 1, "disagree": 0, "too_close_to_tell": 14}}, "HSE06 against r²SCAN": {"on_each_member's_sign": {"agree": 6, "disagree": 0}, "on_each_pair's_order": {"agree": 1, "disagree": 0, "too_close_to_tell": 14}, "mean_difference": -0.01, "mean_absolute_difference_as_percent_of_the_mean_size": 1.0, "mean_absolute_difference_in_changes_between_members_as_percent_of_their_mean_size": null}, "DD-PBE0 against r²SCAN": {"on_each_member's_sign": {"agree": 6, "disagree": 0}, "on_each_pair's_order": {"agree": 1, "disagree": 0, "too_close_to_tell": 14}, "mean_difference": -0.0117, "mean_absolute_difference_as_percent_of_the_mean_size": 1.2, "mean_absolute_difference_in_changes_between_members_as_percent_of_their_mean_size": null}, "HISS against r²SCAN": {"on_each_member's_sign": {"agree": 6, "disagree": 0}, "on_each_pair's_order": {"agree": 1, "disagree": 0, "too_close_to_tell": 14}, "mean_difference": -0.00333, "mean_absolute_difference_as_percent_of_the_mean_size": 2.0, "mean_absolute_difference_in_changes_between_members_as_percent_of_their_mean_size": null}, "HSE06, relaxed against r²SCAN": {"on_each_member's_sign": {"agree": 6, "disagree": 0}, "on_each_pair's_order": {"agree": 1, "disagree": 0, "too_close_to_tell": 14}, "mean_difference": -0.01, "mean_absolute_difference_as_percent_of_the_mean_size": 1.3, "mean_absolute_difference_in_changes_between_members_as_percent_of_their_mean_size": null}}}, {"quantity": "the mean over sites of log10 of the rate per second of the lowest hop found at charge 0 (H₂ moves to another place), at 400 °C", "methods_and_checks": ["Plane-wave PAW DFT, in periodic amorphous cells of about 72 metal atoms that a learned potential quenched and r²SCAN relaxed. r²SCAN found the structures, and the hybrids are single points there. DD-PBE0 has 1/ε∞ of exact exchange, and HISS is a double range-separated hybrid. \"HSE06, relaxed\" is no single point, but has each structure converged again in HSE06. At each charge DFT relaxed starting structures about the site, and for a full shell that stayed there a learned potential proposed more. The lowest form at the site was taken, which needn't be the lowest in the cell. Where hops were searched, it then settled, step by step, into any lower minimum that it reaches with its electrons kept, either over less than 0.2 eV or, if that minimum is no hop away, by a way no higher than its lowest hop. Values are for the settled form unless they say otherwise. Only intact H₂ was searched, and a split pair may lie lower. Its turning is treated as a harmonic vibration, which is crude in a wide void. A hop moves an O or H by over 1.5 Å to another site, or changes what an H is bonded to. It keeps any trapped electrons at every minimum and saddle on its way, and in r²SCAN has a barrier back of at least 0.15 eV. Its barrier is r²SCAN's highest saddle over the start, with no zero-point energy or correction for images. Where it has several, those within 0.1 eV of that one were tested too, and some lower ones, as where its prefactor is large. Its rate adds the waiting time over any of them that lengthens the wait by a quarter or more in some method. An untested one may still be the slowest. A rate is along that one way, and counts no time in any minimum but the start. A hop's end may fall further. A single hop may be undone, so these aren't the activation energies of diffusion. A hop is a site's lowest of its sort in r²SCAN, even where the defect would sooner ionise. A site has no value where none of that sort was converged, and may have none where its search suggests a lower one, so those that have one needn't be typical. Nor has it one in a method in which the hop is shallow, with a filled level at its start or a counted saddle over the conduction edge or within 0.3 eV of it. Rates are from harmonic transition-state theory with quantum modes and no thermal expansion, times Skodje and Truhlar's tunnelling factor for a parabolic barrier. A prefactor is one saddle's rate divided by exp(−barrier/kT), so it includes the zero-point energy, which the barrier leaves out. Every method's rate has r²SCAN's prefactor, in which any other mode within 15 cm⁻¹ of zero counts as 15. Two sites of a cell that give the same values, as where they lead to one form, count once. The methods share their sites, so they can agree on a difference that is only the sites' scatter, and the margin is only about one standard error of a difference. Against the RPA at the same structures, 36 barriers of defects with H were on average 12% lower in r²SCAN, and 7 to 8% in HSE06 and DD-PBE0, while HISS's scattered by 12%. For 24 of bare vacancies, the root mean square difference was 5% in HSE06 and DD-PBE0, 10% in r²SCAN and 14% in HISS. Converged again in cells eight times as large, in r²SCAN at the lower cutoff, 61 barriers moved by 0.10 eV (root mean square; 12% of their mean), and most where the defect rearranges the film widely. Nine more had saddles whose filled level lay over r²SCAN's conduction edge or within 0.3 eV of it, and at least four of those ionised. Even with their electrons kept at the defect, the nine fell by 25% on average (17% in HSE06 at those structures), and two by over 75%. We found no measured barrier or rate that is known to be this defect's, so these values are unchecked. Models of films' anneals and transistors' drift that were built on like calculations have missed their tests against measurements."], "members": [{"member": "In:Ga:Zn = 5:1:3, cooled at 10 K/ps", "note": "Over 4 of 6 sites, with a standard error of about 2.76.", "r²SCAN": 4.0, "HSE06": 4.1, "DD-PBE0": 4.1, "HISS": 4.0, "HSE06, relaxed": 4.2}, {"member": "In:Ga:Zn = 3:1:2, cooled at 10 K/ps", "note": "Over 6 of 7 sites, with a standard error of about 1.47.", "r²SCAN": 4.6, "HSE06": 4.8, "DD-PBE0": 4.8, "HISS": 4.8, "HSE06, relaxed": 4.8}, {"member": "In:Ga:Zn = 4:2:3, cooled at 10 K/ps", "note": "Over 5 of 6 sites, with a standard error of about 2.33.", "r²SCAN": 2.4, "HSE06": 2.5, "DD-PBE0": 2.5, "HISS": 2.2, "HSE06, relaxed": 2.5}, {"member": "In:Ga:Zn = 1:1:1, cooled at 10 K/ps", "note": "Over 8 of 8 sites, with a standard error of about 1.25.", "r²SCAN": 5.5, "HSE06": 5.5, "DD-PBE0": 5.5, "HISS": 5.3, "HSE06, relaxed": 5.5}, {"member": "In:Ga:Zn = 1:3:2, cooled at 10 K/ps", "note": "Over 8 of 8 sites, with a standard error of about 0.79.", "r²SCAN": 4.9, "HSE06": 5.0, "DD-PBE0": 5.0, "HISS": 5.1, "HSE06, relaxed": 5.0}, {"member": "In:Ga:Zn = 0:2:1, cooled at 10 K/ps", "note": "Over 8 of 8 sites, with a standard error of about 1.14.", "r²SCAN": 6.2, "HSE06": 6.2, "DD-PBE0": 6.3, "HISS": 6.4, "HSE06, relaxed": 6.2}], "agreement": {"margin": 3.9, "all methods": {"on_each_member's_sign": {"agree": 5, "disagree": 0, "too_close_to_tell": 1}, "on_each_pair's_order": {"agree": 0, "disagree": 0, "too_close_to_tell": 15}}, "HSE06 against r²SCAN": {"on_each_member's_sign": {"agree": 5, "disagree": 0, "too_close_to_tell": 1}, "on_each_pair's_order": {"agree": 0, "disagree": 0, "too_close_to_tell": 15}, "mean_difference": 0.0833, "mean_absolute_difference_as_percent_of_the_mean_size": 1.8, "mean_absolute_difference_in_changes_between_members_as_percent_of_their_mean_size": null}, "DD-PBE0 against r²SCAN": {"on_each_member's_sign": {"agree": 5, "disagree": 0, "too_close_to_tell": 1}, "on_each_pair's_order": {"agree": 0, "disagree": 0, "too_close_to_tell": 15}, "mean_difference": 0.1, "mean_absolute_difference_as_percent_of_the_mean_size": 2.2, "mean_absolute_difference_in_changes_between_members_as_percent_of_their_mean_size": null}, "HISS against r²SCAN": {"on_each_member's_sign": {"agree": 5, "disagree": 0, "too_close_to_tell": 1}, "on_each_pair's_order": {"agree": 0, "disagree": 0, "too_close_to_tell": 15}, "mean_difference": 0.0333, "mean_absolute_difference_as_percent_of_the_mean_size": 3.6, "mean_absolute_difference_in_changes_between_members_as_percent_of_their_mean_size": null}, "HSE06, relaxed against r²SCAN": {"on_each_member's_sign": {"agree": 5, "disagree": 0, "too_close_to_tell": 1}, "on_each_pair's_order": {"agree": 0, "disagree": 0, "too_close_to_tell": 15}, "mean_difference": 0.1, "mean_absolute_difference_as_percent_of_the_mean_size": 2.2, "mean_absolute_difference_in_changes_between_members_as_percent_of_their_mean_size": null}}}]}